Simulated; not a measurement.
{"formula": "ScZr2Zn5", "space_group": "I4/mmm", "property": "plasma frequency and Fermi velocity", "method": {"name": "r²SCAN", "program": "The DFT code and BoltzTraP2 26.3.1", "known_error": "In our tests on 28 metals, its plasma frequencies missed the measured ones by 13% in the median and were mostly too high, most of all in the magnets Fe and FeSn, at 1.7 and 2.6 times the measured."}, "notes": ["BoltzTraP2 interpolated the bands from 330 irreducible k-points. The sums over the Fermi surface are at 300 K, without spin–orbit coupling. The plasma frequency is Drude's, unscreened. All electrons are taken to have one mean free path λ, which isn't calculated. Correlations that make electrons heavier are left out."], "values": {"plasma_frequency_eV": 3.27, "rms_fermi_velocity_1e5_m_per_s": 3.88, "resistivity_times_mean_free_path_1e-16_ohm_m2": 19.3, "lowest_plasma_frequency_eV": 2.51, "highest_plasma_frequency_eV": 3.6, "resistivity_times_mean_free_path_along_best_axis_1e-16_ohm_m2": 16.7, "resistivity_times_mean_free_path_along_worst_axis_1e-16_ohm_m2": 28.2}, "structure": {"cell": {"a": 4.468, "c": 13.642}, "sites": [["Sc", "2a", 0, 0, 0], ["Zr", "4e", 0, 0, 0.2602], ["Zn", "2b", 0, 0, 0.5], ["Zn", "8g", 0, 0.5, 0.1151]], "relaxed_in": "r²SCAN", "starting_structure": "a calculated one from the Alexandria database"}, "ground_state": {"method": "r²SCAN", "program": "dft", "energy_above_hull_meV_per_atom": 64, "magnetic_order": "none"}, "notes_on_the_results": {"notes": ["The plasma frequency is 3.60 eV in the ab plane and 2.51 along c, with a root mean square of 3.27. On their own k-mesh, these sums have 0.46 states per eV and atom at the Fermi level.", "The resistivity times λ is 16.7 × 10⁻¹⁶ Ω m² in the ab plane and 28.2 along c, with a harmonic mean of 19.3."]}, "run_times": {"this_property": ["r²SCAN single point with band energies, 2 runs (8 atoms, 400 k-points): 12 s (bands at 65 k-points) and 18 s (bands at 161 k-points) on 4 vCPUs (AMD EPYC).", "r²SCAN single point with band energies, 3 runs (8 atoms, 400 k-points): from 9 s (bands at 330 k-points) to 13 s (bands at 320 k-points) on 16 vCPUs (AMD EPYC), summing to 35 s.", "BoltzTraP2, band interpolation and Boltzmann transport, 3 runs (8 atoms, 4 bands): from 2 s (65 irreducible k-points) to 4 s (330 irreducible k-points) on 4 vCPUs (AMD EPYC), summing to 9 s.", "Together these used 12 vCPU-minutes."]}}